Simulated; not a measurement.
{"fragment": "HCHO", "formula": "CH2O", "face": "Al₃Sc(111)", "about": "Part of a network of reactions for the thermal atomic layer deposition of Al3Sc on itself. The slab was cut from the crystal at rev-vdW-DF2's lattice (a = 4.094 Å), and is 7.3 Å thick, with its lowest 50% of atoms held and Al and Sc outermost. In rev-vdW-DF2 it had the lowest surface energy of 9 endings of 5 low-index faces that aren't polar, each in its smallest cell, at chemical potentials midway between those of the film's equilibria with its two neighbouring solids. In rev-vdW-DF2's tests of this slab with Cl, CO and an adatom, a finer k-mesh than the energies' moved an energy of adsorption by up to 0.03 eV (2.3%), a wider cell (where the site was the same) by 0.04 eV (2.8%), and more held layers by 0.11 eV (7.6%), where the percentages are of those energies' mean size.", "method": "Plane-wave PAW DFT. rev-vdW-DF2 made the structures and vibrations, from starts that learned potentials proposed, and r²SCAN+rVV10, optB88-vdW and RPBE are single points on those structures. optB88-vdW is close kin to rev-vdW-DF2, so their agreement shows little, and RPBE has no dispersion, so it binds large fragments too weakly. A star marks what is adsorbed. Each fragment is alone in its cell on a clean face, where a film that grows is crowded and rough. Energies are electronic, with no zero-point energy unless they say so. The slab is Al48Sc16, with its lowest 32 atoms held, in a cell of 1.16 nm² by 22.5 Å, with a dipole correction. Its k-mesh is 2×2 shifted for structures and 3×3 shifted for energies, which are extrapolated from a Gaussian smearing of 0.2 eV. Each energy had a search for lower electronic states. rev-vdW-DF2's also tested for a magnet, and the other methods have spin only where it found one. Free molecules and solids were relaxed in rev-vdW-DF2 too, in cells and meshes of their own, and each method has one cutoff for them and the slab. Atoms count as bonded within 1.22 times the sum of their covalent radii plus 0.1 Å, and hollows of different stacking aren't told apart. Wavenumbers are with the slab held still, so by the reduced mass the stretch of a bond to one of its atoms is too low, by up to about half where that atom is much the lighter.", "search": "The learned potential PET-MAD relaxed 40 starts, which were made by docking it at random sites. It then tried 16 changes to the lowest. Another learned potential relaxed 96 more starts. DFT relaxed 3 of the proposed structures.", "known_errors": ["Against 9 binding energies of H, O and small molecules on Ru, Rh and Ir, derived from measurements, the mean absolute error was 0.33 eV (29% of the mean size) in rev-vdW-DF2, 0.49 (43%) in r²SCAN+rVV10, 0.33 (29%) in optB88-vdW and 0.29 (25%) in RPBE. In rev-vdW-DF2, all of them were too strong. RPBE's error is mostly that of NH₃ and two alkanes, which it binds too weakly or not at all. In rev-vdW-DF2, 7 differences between them of over 0.2 eV (0.61 on average) were 25% off, and 100% had the right sign. So rev-vdW-DF2 missed our pass mark (0.2 eV and 25%, with differences under 50% off and 85% right in sign). Trends between faces are barely tested. No measured case had a halogen, a precursor or a large ligand, or was on Mo or a compound.", "A random 75 early fragments were searched again, about three times as hard and from another seed. In rev-vdW-DF2 that found a state over 0.1 eV lower (3% of a mean formation energy) in 6 of them, by at most 0.8 eV. The larger ones among them had had about 50 to 65 starts on PET-MAD, where later ones have 112."], "adsorption_energy_eV": {"reaction": "HCHO(g) → HCHO*", "rev-vdW-DF2": -2.19, "r²SCAN+rVV10": -2.41, "optB88-vdW": -2.25, "RPBE": -1.43, "range": "0.98 eV, 47% of their mean size (0.22 eV without RPBE)", "signs": "agree"}, "formation_energy_eV": {"reaction": "CH4(g) + H2O(g) → HCHO* + 2 H2(g)", "rev-vdW-DF2": 0.14, "r²SCAN+rVV10": 0.2, "optB88-vdW": 0.02, "RPBE": 0.94, "range": "0.92 eV, 283% of their mean size (0.18 eV without RPBE)", "signs": "too near zero to tell"}, "desorption": {"about": "Whole, by detailed balance with an ideal gas, assuming that every collision sticks with no barrier, on 15 sites a nm². It may react sooner. The adsorbate's atoms vibrate harmonically on a rigid slab, with imaginary modes and those under 50 cm⁻¹ raised to that, which understates the entropy of what is loosely bound.", "°C": [200, 300, 400], "rev-vdW-DF2_zero_point_change_on_adsorbing_eV": 0.07, "free_energy_of_adsorption_at_10_Pa_eV": {"rev-vdW-DF2": [-0.89, -0.63, -0.37], "r²SCAN+rVV10": [-1.11, -0.85, -0.59], "optB88-vdW": [-0.94, -0.68, -0.43], "RPBE": [-0.12, 0.14, 0.39]}, "log10_rate_constant_per_s": {"rev-vdW-DF2": [-5.3, -1.4, 1.3], "r²SCAN+rVV10": [-7.7, -3.4, -0.3], "optB88-vdW": [-5.9, -1.9, 0.9], "RPBE": [2.8, 5.3, 7.0], "range": [10.5, 8.7, 7.3], "range_without_RPBE": [2.4, 2.0, 1.6]}}, "in_rev-vdW-DF2": {"bonded": "C to 1 Al and 1 Sc; O to 1 Al and 1 Sc", "bonds_to_the_slab_Å": {"C1–Al(s)": [2.14], "C1–Sc(s)": [2.4], "O4–Al(s)": [1.86], "O4–Sc(s)": [2.12]}, "own_bonds_Å": {"C1–H2": 1.11, "C1–H3": 1.1, "C1–O4": 1.46}, "bader_charge_e": -1.52, "bader_charges_e": {"C1": -0.27, "H2": 0.01, "H3": 0.05, "O4": -1.31}, "work_function_eV": {"clean": 4.43, "with_it": 4.26}, "d_band_centre_of_the_bonded_atoms_when_clean_eV": 1.95, "largest_move_of_a_slab_atom_Å": 0.22, "wavenumbers_cm-1": "183 203 325 367 431 494 864 1111 1149 1400 2866 2960", "poses_and_their_eV_above_it_on_the_structures_mesh": [["C to 1 Al and 1 Sc; O to 1 Al and 1 Sc", 0.0], ["C to 1 Al and 1 Sc; O to 1 Al and 1 Sc", 0.07], ["C to 1 Sc; O to 2 Al and 1 Sc", 0.44]], "structure_Å": "C1 0.00 0.00 1.64; H2 0.36 -0.87 2.23; H3 0.08 0.88 2.30; O4 -1.40 -0.23 1.29; Sc(s) -0.52 -1.60 -0.08; Al(s) 1.07 0.87 0.00; Al(s) -2.10 0.93 0.02"}, "run_times": ["a search for a fragment's poses with the learned potential PET-MAD (68 atoms): 120 s on 16 vCPUs (AMD EPYC).", "relaxations with a learned potential, and not DFT (68 atoms): 15 s on one shared H100.", "rev-vdW-DF2 relaxation of a slab, 4 runs (64 to 68 atoms): 17 to 64 s each on 16 vCPUs (AMD EPYC).", "rev-vdW-DF2 single point on a slab, with a search for lower electronic states, 3 runs (64 to 68 atoms): 12 to 155 s each on 16 vCPUs (AMD EPYC).", "r²SCAN+rVV10 single point on a slab, with a search for lower electronic states, 2 runs (64 to 68 atoms): 69 to 157 s each on 16 vCPUs (AMD EPYC, Intel Xeon).", "optB88-vdW single point on a slab, with a search for lower electronic states, 2 runs (64 to 68 atoms): 29 to 39 s each on 16 vCPUs (AMD EPYC).", "RPBE single point on a slab, with a search for lower electronic states, 2 runs (64 to 68 atoms): 21 to 25 s each on 16 vCPUs (AMD EPYC).", "rev-vdW-DF2 force constants of an adsorbate by finite differences in the DFT code (68 atoms): 223 s on 16 vCPUs (AMD EPYC)."]}